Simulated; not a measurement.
{"film": "amorphous InGaZnO₄ of low density (5.53 g/cm³)", "defect": "an oxygen vacancy", "series": "Oxygen vacancies in amorphous InGaZnO₄ of low density (5.53 g/cm³), from site to site", "method": "Plane-wave PAW DFT in our DFT code, at the one k-point (¼, ¼, ¼) and at the film's own fixed lattice. r²SCAN found the structures, with the middle of a smooth cutoff at 330 eV in the searches and then at 540 eV. HSE06, DD-PBE0 and HISS are single points at those structures, at 510 eV. DD-PBE0 has 1/ε∞ = 0.292 of exact exchange, by the film's calculated ε∞, and HISS is a double range-separated hybrid. An even number of electrons was relaxed without spin, and then tested for a lower magnetic state in r²SCAN, but in the hybrids only at saddles with a narrow gap. \"HSE06, relaxed\" is no single point, but has each structure converged again in HSE06. At each charge DFT relaxed starting structures about the site, and for a full shell that stayed there a learned potential proposed more. The lowest form at the site was taken, which needn't be the lowest in the cell. Where hops were searched, it then settled, step by step, into any lower minimum that it reaches with its electrons kept, either over less than 0.2 eV or, if that minimum is no hop away, by a way no higher than its lowest hop. Values are for the settled form unless they say otherwise. A vacancy lies at that O site of the perfect film which is left over when all O are matched to those by the least movement, so it can move while trapped electrons stay on some of the same metals. An ionised one often settles at another site, and its main level then includes that move. Annealing, which wasn't done, would let an ionised one find lower sites and the glass close up further about it, and so raise its levels. A formation energy has the Fermi level at the conduction edge, counts O from ½O₂ and H from ½H₂ at rest, and has Kumagai and Oba's correction for a charge's images. A level (q/q′) is the Fermi level at which those charges tie. Levels are counted from the same method's conduction edge in the perfect cell, with its atoms at rest, so a negative one is in the gap and a positive one in the band. That edge is at Γ, from a 2×2×2 mesh. Electrons that spread over more than a quarter of the atoms are the band's, and give no value. Atoms' shares and charges, lengths and harmonic wavenumbers are r²SCAN's. A free energy adds the ideal gas and three modes for each atom that comes or goes, and no other change in the film's vibrations or edges. To see whether the glass itself had relaxed, each full shell's form was undone, with any missing O put back in the best of up to 25 holes. A form one hop away wasn't, and may include such a gain. It's the end of one of the lowest few hops, and others may end lower. In, Ga and Zn count as bonded to O within 2.65, 2.35 and 2.5 Å, and to H within 2.45, 2.2 and 2.25. A bond to O is broken or made if it passes that by 0.15 Å on both sides. Coordinates are in Å from the O, the vacant site, the H or the middle of two H.", "film's_making": "The film is modelled by 8 cubic, periodic and stoichiometric cells of 168 atoms, with no surface and no hydrogen of their own. A learned potential cooled each from a melt, at 10 K/ps from 1,900 to 700 K, in a swollen box that it then released, which left it less dense, with wider voids. r²SCAN relaxed the cells to zero pressure, though a cube keeps a shear stress of about 1 GPa, and aged them: it put a vacancy (neutral, and +2) or a proton at each O, or a hydride beside each metal atom, relaxed, undid that and relaxed again, and kept any form that was over 0.04 eV lower with no O–O or metal–metal bond. A wider search can still find lower ones. A sputtered or ALD film isn't made so, and its structure may differ.", "known_errors": "At 34 sites r²SCAN's search was repeated with twice the effort and another seed. Of their 60 forms, 49 kept their energy within 0.05 eV. Seven came out lower, by up to 0.4 eV (about 30% of r²SCAN's gap), and four higher, by up to 0.75. Forms in five compositions were relaxed again in cells eight times as large, in r²SCAN at the lower cutoff and with no new search. Some bare vacancies then gave their electrons to the band, and fell by 0.4 to 1.5 eV (30% of r²SCAN's gap or more), so the small cell can hold forms that a film wouldn't. They were all three neutral ones whose filled level lay within 0.3 eV of the conduction edge, three of 13 from there to 0.7, and seven of nine at +1 within 0.6, but none of 13 deeper forms. With electrons kept at the defect, 39 levels moved by 0.05 eV (root mean square; 4% of that gap), and 81 formation energies by 0.06, but 20 others, in which more than five atoms move over 0.5 Å, by 0.18 (15%). At the same structures, 16 r²SCAN levels differed in VASP by 0.04 eV, and 40 formation energies by 0.07 (root mean squares; 3 and 5% of the gap). From each method's conduction edge, 29 levels lay on average 0.57 eV higher in r²SCAN than in the RPA with G₀W₀'s edge, and 0.40 higher in HSE06 (19 and 14% of G₀W₀'s gap). DD-PBE0's and HISS's differed from the RPA's by 2 and 5% of it (root mean squares), though their gaps are 17% wider. Where the ionised vacancy barely stays at its site, how far it settles depends on the search. ", "lab_check": "We found no measured thermodynamic level or formation energy of this defect in an amorphous film, so those and their trends with composition are unchecked. In crystalline ZnO, each method makes the vacancy deep, with no stable +1 charge, as is observed. Its filled level's depth there was 32% (1.0 eV) less than its absorption peak's energy in HSE06, which misses our bar of 0.8 eV, and 9 to 11% less in DD-PBE0 and HISS. With no bar set, 53 neutral vacancies' filled levels in amorphous InGaZnO₄ were compared with the mean optical depths of states in two sorts of transistor, which were put down to vacancies only by comparison with DFT. On average HSE06's were 17 and 31% too shallow, DD-PBE0's 36 and 13% too deep, and HISS's within 15%. HSE06's gap of amorphous InGaZnO₄ is 21% under measured ones, and DD-PBE0's and HISS's are 8 to 9% over.", "cell": {"atoms": "In24 Ga24 Zn24 O96", "side_Å": 13.16, "film's_density_g/cm³": 5.53}, "site": "cell 4, site 86 (InGaZn), an O that was chosen at random, apart from its cell's others", "that_O_in_the_perfect_film": {"its_metals_(and_how_many_O_each_has)": "Ga at 1.81 Å (4 O), Zn at 1.92 Å (5 O), In at 2.13 Å (5 O)", "Bader_charge_e": -1.3, "electron's_potential_energy_over_the_mean_at_O_eV": -0.04, "atoms_within_3.5_Å_xyz": "O 0.00 0.00 0.00; Ga -0.84 -0.80 -1.39; Zn -1.13 0.92 1.26; In 1.23 -1.19 1.26; O 0.83 -1.36 -2.12; Ga 2.23 -0.18 -1.56; O 0.18 -0.11 2.74; O 2.78 -0.24 0.23; O -2.06 -2.06 -0.77; O -2.38 1.86 -0.09; O -1.67 0.35 -2.54; O -2.46 -0.43 1.94; O 1.06 -3.03 0.13; Ga -1.77 2.07 -1.86; O -0.15 2.92 -1.78"}, "cell's_gap_eV": {"r²SCAN": 1.46, "HSE06": 2.6, "DD-PBE0": 3.71, "HISS": 3.5, "HSE06, relaxed": 2.68}, "calculated_static_permittivity_in_the_correction": 11.0, "charges": [{"charge": "+2", "starting_structures": "26, of which 2 went to another place or bonding", "film's_change": {"furthest_move": "In by 1.76 Å", "move_over_0.5_Å": "3 In, 9 O and 2 Zn", "bonds_broken": "6 In–O and 3 Zn–O", "bonds_made": "5 In–O, 1 Ga–O and 2 Zn–O"}, "atoms_within_3.5_Å_xyz": "O -1.33 1.00 -0.52; Ga -1.18 -0.59 -1.50; Zn -1.35 0.92 1.37; O 0.61 -1.15 -1.74; In 1.17 -1.24 1.48; O 2.37 0.02 0.35; O 0.09 0.22 2.50; Ga 2.14 -0.03 -1.50; O -2.19 -1.93 -0.73; O 1.01 -2.94 0.28; Ga -1.54 2.04 -2.11; O -2.93 -0.08 1.78; O -1.70 0.38 -2.97", "formation_energy_eV": {"r²SCAN": 4.3, "HSE06": 4.6, "DD-PBE0": 5.63, "HISS": 5.72, "HSE06, relaxed": 4.63}, "of_which_the_images'_correction_in_r²SCAN_eV": 0.47, "a_lower_form_one_hop_away": {"hop": "the vacancy moves", "barrier_in_r²SCAN_eV": 0.62, "formation_energy_eV": {"r²SCAN": 3.08, "HSE06": 3.29, "DD-PBE0": 4.29, "HISS": 4.33, "HSE06, relaxed": 3.38}}}, {"charge": "+1", "starting_structures": "2, of which 1 gave electrons to the conduction band", "trapped_electrons": {"of_the_highest_filled_level": "Ga with 3 O has 26% (and gains 0.50 e), Zn with 4 O has 13% (and gains 0.16 e)", "closest_of_those_metals": "Ga–Zn at 2.87 Å, against 3.17 in the perfect film"}, "film's_change": {"furthest_move": "O by 0.34 Å"}, "trapped_electrons'_Kohn–Sham_level_eV": {"r²SCAN": -1.22, "HSE06": -1.92, "DD-PBE0": -2.94, "HISS": -2.58, "HSE06, relaxed": -1.88}, "formation_energy_eV": {"r²SCAN": 4.32, "HSE06": 4.45, "DD-PBE0": 5.01, "HISS": 5.26, "HSE06, relaxed": 4.48}, "of_which_the_images'_correction_in_r²SCAN_eV": 0.13}, {"charge": "0", "starting_structures": "34, of which 5 gave electrons to the conduction band", "trapped_electrons": {"of_the_highest_filled_level": "Ga with 3 O has 21% (and gains 0.77 e), Zn with 4 O has 13% (and gains 0.26 e), In with 4 O has 7% (and gains 0.20 e)", "closest_of_those_metals": "Ga–Zn at 2.61 Å, against 3.17 in the perfect film"}, "film's_change": {"furthest_move": "Ga by 0.40 Å"}, "atoms_within_3.5_Å_xyz": "Ga -0.79 -0.66 -1.03; Zn -1.09 0.79 1.11; In 1.12 -1.26 1.18; O 0.84 -1.27 -1.94; O 2.58 -0.11 0.23; O 0.12 -0.12 2.64; Ga 2.33 -0.15 -1.62; O -1.57 0.30 -2.44; O -2.37 1.84 -0.11; O -2.06 -2.06 -0.73; O -2.52 -0.43 1.93; O 1.02 -3.11 0.12; Ga -1.74 2.06 -1.88; O -0.10 2.87 -1.76; O -0.85 2.54 2.14", "trapped_electrons'_Kohn–Sham_level_eV": {"r²SCAN": -1.05, "HSE06": -1.74, "DD-PBE0": -2.73, "HISS": -2.31, "HSE06, relaxed": -1.79}, "formation_energy_eV": {"r²SCAN": 3.59, "HSE06": 3.41, "DD-PBE0": 3.49, "HISS": 3.83, "HSE06, relaxed": 3.4}}], "level_(+2/0)_from_the_conduction_edge_eV": {"r²SCAN": -0.36, "HSE06": -0.6, "DD-PBE0": -1.07, "HISS": -0.94, "HSE06, relaxed": -0.61}, "that_level_with_the_lower_forms_one_hop_away_eV": {"r²SCAN": 0.25, "HSE06": 0.06, "DD-PBE0": -0.4, "HISS": -0.25, "HSE06, relaxed": 0.01}, "stable_charge_at_the_conduction_edge,_before_any_hop": {"r²SCAN": "0", "HSE06": "0", "DD-PBE0": "0", "HISS": "0", "HSE06, relaxed": "0"}, "those_methods_agree_on_it": true, "levels_with_every_charge_at_the_chosen_site_eV": {"(+2/+1)": {"r²SCAN": 0.01, "HSE06": -0.15, "DD-PBE0": -0.62, "HISS": -0.46, "HSE06, relaxed": -0.15}, "(+1/0)": {"r²SCAN": -0.73, "HSE06": -1.05, "DD-PBE0": -1.52, "HISS": -1.43, "HSE06, relaxed": -1.08}}, "correlation_energy_U_there,_the_second_electron's_level_less_the_first's_eV": {"r²SCAN": -0.74, "HSE06": -0.9, "DD-PBE0": -0.9, "HISS": -0.97, "HSE06, relaxed": -0.93}, "notes": ["At charge +2, the film doesn't go back once the defect is undone, but in r²SCAN stays 0.17 eV over where it began.", "In r²SCAN, HSE06 and relaxed HSE06, the other charge is the stable one after that hop."], "note_on_the_runs": "A run of rough relaxations has up to four, with the time of all and the steps of the longest.", "run_times": ["rough r²SCAN relaxations of a search, in our DFT code, 28 runs (167 to 168 atoms): 70 to 929 s each on 8 vCPUs (AMD EPYC).", "relaxations with a learned potential, and not DFT, 2 runs (167 atoms): 5 to 6 s each on one shared H100.", "r²SCAN relaxation and single point, in our DFT code, 5 runs (167 to 168 atoms): 197 to 618 s each on 8 vCPUs (AMD EPYC, Intel Xeon).", "single points in HSE06, DD-PBE0, HISS, with the search for lower states, in our DFT code, 4 runs (167 to 168 atoms): 40 to 166 s each on one H200.", "HSE06 relaxation and single point, in our DFT code, 3 runs (167 to 168 atoms): 21 to 26 s each on one H200.", "HSE06 relaxation and single point, in our DFT code (167 atoms): 63 s on one H100.", "the molecule O₂ in each method, in our DFT code (2 atoms): 229 s on 8 vCPUs (AMD EPYC).", "r²SCAN force constants by finite differences, in our DFT code (168 atoms): 283 s on 8 vCPUs (AMD EPYC).", "single points in r²SCAN, HSE06, DD-PBE0, HISS, with the search for lower states, in our DFT code (168 atoms): 142 s on one H200.", "single points in HSE06, with the search for lower states, in our DFT code (168 atoms): 42 s on one H200."]}